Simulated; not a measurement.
{"formula": "Mg2GeS4", "space_group": "Pnma", "property": "point defect", "of": {"defect": "interstitial Ge"}, "method": {"name": "r²SCAN supercell at one k-point, searched from several starting structures in PBEsol, corrected for its size, and set against HSE06's band edges", "program": "VASP 6.6.1, with our DFT code for the band edges and the permittivity, and pydefect 0.10.1 for the correction", "known_error": "This sort of defect wasn't checked systematically, but donors' levels deeper than 0.1 eV were 0.4 eV from measured ones on average, and anion vacancies' 0.6 eV; formation energies were 0.5 eV off for Schottky and Frenkel pairs, nearly all in halides, and a like calculation of neutral oxygen vacancies was 0.8 eV off."}, "notes": ["Charges from +4 to 0 were calculated, in a supercell of 56 atoms whose images lie 9.6 Å apart. There, at one mean-value k-point, away from Γ, VASP relaxed 20 defect structures with PBEsol, and then, with r²SCAN, the best at each charge that the defect held. A relaxation stops, often at its first step in the second functional, once it is predicted to gain under 4 meV more in the first or 8 meV in the second, and that gain is counted. One that runs out of steps may have up to 50 meV left. The size correction (after Kumagai and Oba) uses a static permittivity of 8.8 to 10.0 by axis.", "The remaining notes are on the crystal's structure and ground state.", "The gap in r²SCAN is typically 20 to 30% too narrow, by our tests."], "caution": "Some of these results are doubtful; see the notes after them.", "values": {"host_band_gap_eV": 3.5, "stable_charges": [4, 2, 0], "further_charges_may_be_stable": true, "transition_levels": [{"charges": "+4/+2", "above_valence_band_eV": 0.57, "below_conduction_band_eV": 2.93}, {"charges": "+2/0", "above_valence_band_eV": 2.17, "below_conduction_band_eV": 1.32}], "formation_energy_with_fermi_level_at_valence_band_top_eV": {"+4": -2.1, "+3": -1.3, "+2": -0.96, "+1": 1.27, "0": 3.39}, "formation_energy_with_fermi_level_in_mid_gap_eV": 2.53, "growth_for_these_energies": {"favours_the_defect": "most", "chemical_potentials_from_elements_at_0_K_eV": {"Ge": 0.0}, "in_equilibrium_with": ["elemental Ge"]}, "opposite_growth": {"chemical_potentials_from_elements_at_0_K_eV": {"Ge": -1.47}, "in_equilibrium_with": ["elemental S", "solid MgS from the Materials Project"], "adds_to_formation_energy_eV": 1.47}, "capture_of_a_carrier": {"charge_before": 0, "captures": "hole", "zero_phonon_line_eV": 2.12, "relaxation_energy_eV": 1.02, "mean_phonon_energy_meV": null, "huang_rhys_factor": null, "classical_barrier_to_nonradiative_capture_eV": null, "emission_peak_if_radiative_eV": 1.1, "emission_width_at_300_K_eV": 0.55}}, "structure": {"cell": {"a": 12.83, "b": 7.463, "c": 6.024}, "sites": [["Mg", "4a", 0, 0, 0], ["Mg", "4c", 0.2307, 0.25, 0.4957], ["Ge", "4c", 0.4107, 0.25, 0.913], ["S", "4c", 0.0685, 0.25, 0.744], ["S", "4c", 0.4075, 0.25, 0.2763], ["S", "8d", 0.167, 0.5179, 0.2492]], "relaxed_in": "r²SCAN", "starting_structure": "a calculated one from the Materials Project"}, "ground_state": {"method": "r²SCAN", "program": "our DFT code", "energy_above_hull_meV_per_atom": 0, "magnetic_order": "none"}, "notes_on_the_results": {"notes": ["Aligned by the mean electrostatic potential, HSE06's valence-band top lies 0.46 eV below r²SCAN's, and its conduction-band bottom 0.24 eV above r²SCAN's, whose gap is 2.80 eV with the supercell's settings. Unless it is said below, a deep level stays put while those edges move, so its depth changes by that edge's shift.", "The level (+4/+2) takes more than one electron at once (negative U), and there the charge +3 lies 0.23 eV higher. The level (+2/0) takes more than one electron at once, but there the charge +1 lies 0.06 eV higher, so near that a negative U isn't shown.", "At a charge of +2, it has 5 S at 2.44 to 2.65 Å and 1 Ge at 2.85 Å. At a charge of +4, it has 4 S at 2.21 to 2.26 Å, and one Mg atom has moved 1.9 Å away from it. At a charge of 0, it has 3 S at 2.20 to 2.64 Å and 1 Mg at 2.66 Å, and one Mg atom has moved 1.9 Å away from it.", "At a charge of 0 the defect can capture a hole from the valence-band top, which frees 2.12 eV. The atoms then rearrange, by 53.4 amu^½ Å in mass-weighted distance, and give 1.02 eV to phonons, so the emission peaks at 1.10 eV. Of that relaxation, 0.12 eV is the correction for the cell's size, mostly for the ions' polarisation beyond it. The motion and its forces are only those within the cell. An atom moves by 1.5 Å or more, so that distance is too long if a like site lies nearer. By the forces that set off that motion, the phonons' mean energy is 19 meV, and so the Huang–Rhys factor is 52. That makes the band 0.33 eV wide at half its height in the cold, and 0.55 eV at 300 K. The two states' parabolas cross 0.29 eV up, which is the classical barrier to capture without light. Any error in HSE06's gap passes into these energies. This capture is at the level (+1/0), 2.12 eV above the valence-band top and 1.37 eV below the conduction-band bottom. That isn't among the levels above, since the state at a charge of +1 misses being stable by 0.06 eV where it comes nearest. In that state, with one unpaired electron and 52% of the atoms' spin on two Ge, it has 5 S at 2.32 to 2.69 Å. One pair of parabolas doesn't describe so long a move, so the phonons' energy, the Huang–Rhys factor and the barrier can't be trusted. In our tests in GaN, this method's emission peaks were 0.15 to 0.9 eV too low.", "No run was made at a negative charge, since the search stops where PBEsol shows no level of the defect's own for more electrons, so such a state isn't ruled out.", "With the Fermi level less than 0.52 eV above the valence-band top its energy is below zero, so it would form until it had pushed the Fermi level back.", "The size correction reaches 3.2 eV, so the energy at a charge of +4 and +3 is less sure. Each charge's spin was chosen at a k-point that splits degenerate levels, and in PBEsol unless another came close there, so a higher one may be the true one. Only its likeliest places were calculated, so a lower one may have been missed. Only the nearest neighbours are listed, so longer bonds may be left out. HSE06 often makes so wide a gap too narrow, by a few tenths of an eV or, in the widest, by over 2 eV, so levels may lie further from one edge or both than is given, and one just inside the true gap may be missed. The edges' error also passes into the formation energies of charged states, and of those with a shallow or localised carrier."]}, "run_times": {"this_property": ["Our DFT code, r²SCAN single point (28 atoms, 18 k-points): 12 s on 4 vCPUs (AMD EPYC).", "Our DFT code, HSE06 single point with band energies (28 atoms, 18 k-points, bands at 1 k-point): 98 s on 32 vCPUs (AMD EPYC).", "Our DFT code, r²SCAN single point with band energies (28 atoms, 32 k-points, bands at 4 k-points): 22 s on 4 vCPUs (AMD EPYC).", "Our DFT code, r²SCAN DFPT Γ-point phonons, permittivity and Born charges with their ground state (28 atoms, 36 k-points, further k-points of its own for the field's response): 2.9 min on 16 vCPUs (AMD EPYC).", "pydefect, finite-size charge corrections, 20 runs: 2 to 3 s each on 4 vCPUs (AMD EPYC), summing to 42 s.", "Its runs, timed or not, include those on the perfect crystal, and any on an element, but not those behind its hull of competing phases."]}}